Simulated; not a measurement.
{"material": "amorphous B₇₆H₂₄ at 2.201 g/cm³", "family": "covalent amorphous films", "design": {"base": "B", "second": "H", "second_percent": 24, "third": null, "third_percent": 0, "fourth": null, "fourth_percent": 0, "packing": 102}, "nominal_atomic_percent": {"B": 76.0, "H": 24.0}, "method": "One cell of this glass, which learned potentials quenched from the melt and DFT then relaxed. One cell's values scatter about the glass's. Springs hindered gas molecules from forming while it was hot, and where there is Si they also hinder any O from bonding to C or H. The density is an input. So fast a quench leaves far more dangling bonds than a real film has, and the composition may really crystallise or unmix. VASP then calculated the cells in r²SCAN+rVV10 at one k-point, without spin. A cell counts as relaxed if no force is over 0.15 eV/Å. A learned potential proposes how the ions follow a strain or a field, and directions in which it slides are pinned. That can leave one cell's modulus a fifth too high. The moduli are Voigt's averages, an upper bound. Neighbours are counted within 0.4 Å of the sum of their covalent radii but not across four-membered rings, and their means are over the atoms other than hydrogen. The mean bond length averages each kind of bond's median, and leaves out bonds to hydrogen. The formation energy is from the elements' crystals and molecules, whose runs had their own cutoff and k-meshes, with no correction. The electrons' responses are plain r²SCAN's. The spectrum is of independent electrons on a finer mesh, with the empty bands raised by HSE06's shift. The index is at 633 nm, from ε∞ in a finite field, with that spectrum's dispersion. A defect's absorption can pull a cell's index below √ε∞.", "check_against_measurements": {"summary": "Against measurements on deposited films, at their measured densities, this method's mean error, and its root-mean-square error in a change, were: Young's modulus 15% high and 31% (9 cases, and 4 with no value); index 31% high and 76% (10 cases, and 7 with no value); dielectric constant κ 4% low and 23% (13 cases, and 1 with no value). Over amorphous materials of all sorts, they were 1% high and 2% for 50 bond lengths, and 1% high and 13% for 53 coordination numbers. The index did no better than predicting no change. No formation energy or thermal conductivity was compared.", "properties": {"Young's modulus": {"bar": "missed, with an error in a change of 31%, against a bar of 22% and 143% for predicting no change", "least_change_taken_as_resolved": "37%"}, "dielectric constant κ": {"bar": "missed, with an error in a change of 23%, against a bar of 15% and 40% for predicting no change", "least_change_taken_as_resolved": "27%"}, "mean bond length": {"bar": "missed, with an error in a change of 2.7% among films, against a bar of 2% and 22% for predicting no change", "least_change_taken_as_resolved": "4%"}, "mean coordination number": {"bar": "missed, with an error in a change of 13% (15% among films), against a bar of 10% and 69% for predicting no change", "least_change_taken_as_resolved": "17%"}}, "failed": {"refractive index": "an error in a change of 76%, against a bar of 3.5% and 18% for predicting no change"}}, "caution": "Some of these results are doubtful; see the notes after them.", "atoms_in_the_cell": {"B": 91, "H": 29}, "density_g_per_cm3": 2.201, "youngs_modulus_gpa": 289.833, "mean_coordination": 6.121, "mean_bond_length_angstrom": 1.747, "formation_energy_ev_per_atom": 0.112, "pressure_gpa": 16.207, "bulk_modulus_gpa": 196.267, "shear_modulus_gpa": 115.575, "hse06_gap_between_levels_at_gamma_ev": 0.377, "failures": ["It gave no response to a field. Its ε∞ was very uneven or far too large, as a level in the gap can make it, and is left out."], "structure_from_the_learned_potential": {"cubic_cell_side_angstrom": 9.143, "positions_angstrom": {"B": [[4.745, 3.851, 3.616], [6.917, 2.311, 9.035], [1.685, 3.521, 3.666], [1.687, 7.404, 5.661], [2.023, 5.028, 9.058], [6.34, 5.34, 8.138], [8.357, 3.235, 9.058], [7.171, 0.685, 7.727], [8.089, 0.6, 2.806], [0.529, 8.211, 8.319], [3.677, 1.903, 1.752], [8.401, 1.519, 9.098], [4.331, 5.484, 2.958], [2.195, 8.013, 7.382], [6.434, 8.367, 8.201], [1.731, 5.093, 4.404], [9.004, 6.839, 5.825], [7.236, 6.896, 3.04], [6.467, 8.364, 0.731], [8.017, 2.319, 3.639], [4.835, 6.003, 1.407], [2.557, 4.913, 6.106], [6.485, 6.828, 1.547], [8.099, 8.306, 3.606], [8.864, 4.022, 7.586], [6.096, 2.177, 1.361], [3.641, 7.369, 8.072], [0.355, 1.534, 2.78], [6.48, 3.15, 6.145], [0.287, 5.909, 4.397], [8.965, 0.747, 1.357], [8.016, 5.471, 3.586], [0.394, 1.504, 6.293], [7.111, 3.911, 1.228], [6.69, 1.436, 6.201], [4.203, 2.549, 4.654], [1.639, 8.753, 4.525], [2.744, 6.246, 5.152], [5.121, 3.821, 5.346], [1.603, 1.052, 3.755], [9.006, 0.662, 7.711], [6.464, 6.833, 7.343], [1.75, 1.017, 5.447], [0.292, 3.218, 2.782], [6.722, 6.061, 4.473], [7.97, 3.982, 6.137], [7.974, 4.032, 2.793], [6.617, 3.074, 2.696], [2.889, 4.48, 2.874], [0.481, 5.425, 0.628], [2.141, 5.72, 7.516], [6.317, 5.328, 0.717], [1.628, 0.202, 8.398], [4.252, 5.406, 5.879], [4.191, 6.511, 4.366], [8.878, 6.741, 8.809], [3.745, 7.287, 0.629], [4.905, 4.915, 8.968], [5.062, 7.79, 1.523], [7.062, 3.911, 7.633], [6.094, 2.239, 7.574], [5.093, 7.834, 7.327], [6.598, 1.396, 2.797], [8.027, 2.311, 5.357], [7.166, 0.663, 1.271], [2.491, 0.726, 7.071], [3.549, 5.887, 8.818], [0.506, 2.42, 1.246], [8.145, 0.561, 6.199], [4.8, 8.527, 8.998], [0.548, 2.442, 7.787], [1.663, 3.664, 5.398], [5.279, 5.262, 4.47], [0.941, 8.828, 0.769], [2.514, 2.362, 4.648], [7.202, 6.817, 8.982], [2.823, 6.111, 3.458], [0.59, 5.362, 8.094], [8.077, 5.428, 5.315], [0.748, 6.868, 7.277], [4.799, 6.019, 7.391], [0.336, 7.716, 4.445], [8.906, 4.083, 1.35], [3.319, 2.77, 3.165], [8.937, 6.863, 3.093], [6.76, 7.772, 4.487], [3.434, 3.434, 6.007], [8.116, 8.29, 5.357], [7.257, 6.869, 5.889], [2.683, 8.79, 5.825], [0.291, 3.179, 6.213]], "H": [[1.519, 8.226, 1.576], [2.324, 6.917, 2.781], [4.727, 1.513, 4.786], [0.193, 6.682, 0.896], [3.536, 3.025, 7.102], [1.608, 2.438, 0.867], [2.822, 7.631, 1.237], [4.744, 8.355, 2.506], [4.593, 3.782, 8.941], [3.478, 1.286, 7.351], [2.015, 0.567, 0.389], [2.274, 3.898, 0.074], [3.713, 0.736, 1.911], [2.644, 4.432, 1.733], [0.571, 6.897, 2.238], [5.923, 0.791, 5.594], [5.855, 8.51, 4.519], [4.882, 2.251, 1.106], [5.759, 0.858, 3.413], [5.641, 3.847, 2.764], [4.391, 0.487, 9.011], [1.73, 5.73, 0.987], [1.646, 2.591, 8.172], [4.976, 8.458, 6.353], [4.949, 2.11, 7.802], [3.776, 8.728, 5.414], [3.259, 2.3, 0.714], [4.518, 7.625, 4.328], [2.348, 9.058, 3.433]]}}, "structure_relaxed_by_dft": {"cubic_cell_side_angstrom": 9.143, "positions_angstrom": {"B": [[4.697, 3.849, 3.588], [6.934, 2.302, 8.986], [1.711, 3.53, 3.582], [1.689, 7.402, 5.742], [1.974, 4.926, 9.011], [6.262, 5.36, 8.154], [8.426, 3.211, 9.036], [7.172, 0.718, 7.738], [8.055, 0.639, 2.835], [0.517, 8.192, 8.42], [3.607, 1.904, 1.695], [8.42, 1.519, 9.094], [4.435, 5.548, 3.066], [2.253, 8.103, 7.385], [6.447, 8.391, 8.218], [1.8, 5.065, 4.364], [9.027, 6.862, 5.859], [7.312, 6.951, 3.016], [6.44, 8.383, 0.759], [7.97, 2.325, 3.623], [5.045, 6.057, 1.622], [2.545, 4.784, 6.081], [6.525, 6.889, 1.58], [8.151, 8.351, 3.631], [8.755, 4.017, 7.571], [6.11, 2.197, 1.312], [3.619, 7.412, 8.058], [0.37, 1.478, 2.765], [6.436, 3.117, 6.102], [0.351, 5.948, 4.388], [8.95, 0.7, 1.337], [8.066, 5.476, 3.558], [0.436, 1.489, 6.303], [7.076, 3.92, 1.234], [6.654, 1.42, 6.157], [4.176, 2.499, 4.599], [1.718, 8.693, 4.527], [2.737, 6.193, 5.255], [5.047, 3.737, 5.333], [1.6, 0.983, 3.752], [9.011, 0.678, 7.711], [6.438, 6.856, 7.35], [1.761, 0.998, 5.417], [0.301, 3.218, 2.738], [6.728, 6.076, 4.423], [7.923, 3.979, 6.103], [7.949, 4.029, 2.778], [6.559, 3.104, 2.682], [2.97, 4.536, 2.915], [0.509, 5.398, 0.639], [2.059, 5.586, 7.45], [6.353, 5.358, 0.743], [1.523, 0.25, 8.335], [4.247, 5.368, 5.903], [4.227, 6.515, 4.521], [8.883, 6.71, 8.836], [3.82, 6.92, 0.603], [4.767, 5.141, 0.067], [5.024, 7.782, 1.527], [6.943, 3.897, 7.607], [6.051, 2.287, 7.578], [5.076, 7.905, 7.362], [6.568, 1.425, 2.784], [7.958, 2.334, 5.317], [7.133, 0.683, 1.285], [2.466, 0.716, 7.021], [3.416, 5.822, 8.457], [0.488, 2.412, 1.187], [8.118, 0.567, 6.219], [4.788, 8.481, 9.033], [0.508, 2.433, 7.804], [1.631, 3.603, 5.312], [5.309, 5.199, 4.583], [1.132, 8.913, 0.798], [2.496, 2.327, 4.555], [7.208, 6.846, 8.992], [2.904, 6.187, 3.539], [0.517, 5.325, 8.049], [8.132, 5.433, 5.302], [0.779, 6.895, 7.307], [4.796, 6.09, 7.333], [0.382, 7.719, 4.477], [8.885, 4.057, 1.313], [3.296, 2.805, 3.083], [9.027, 6.911, 3.075], [6.769, 7.805, 4.47], [3.345, 3.28, 5.935], [8.139, 8.304, 5.356], [7.259, 6.897, 5.909], [2.725, 8.793, 5.816], [0.251, 3.148, 6.148]], "H": [[1.934, 8.43, 1.507], [2.411, 7.041, 2.907], [4.683, 1.445, 4.662], [0.265, 6.652, 0.897], [3.428, 2.886, 7.03], [1.603, 2.424, 0.873], [2.834, 6.987, 1.233], [4.591, 8.346, 2.474], [4.426, 4.012, 0.221], [3.359, 1.313, 7.484], [1.942, 0.751, 0.276], [2.301, 3.838, 0.128], [3.647, 0.73, 1.841], [2.883, 4.585, 1.738], [0.647, 7.056, 2.207], [5.867, 0.793, 5.561], [5.859, 8.536, 4.44], [4.899, 2.22, 1.091], [5.692, 0.885, 3.342], [5.464, 3.738, 2.615], [4.295, 0.406, 9.074], [1.762, 5.603, 0.971], [1.62, 2.63, 8.127], [4.954, 8.609, 6.442], [4.906, 2.168, 7.84], [3.806, 8.803, 5.365], [3.281, 2.259, 0.597], [4.572, 7.612, 4.563], [2.338, 9.053, 3.394]]}}, "notes_on_the_results": {"known_limit": "A later test found that the cells of amorphous B₇₆H₂₄ at 2.201 g/cm³ (a packing of 102) have partly unmixed. On average, B is 95% of the atoms in a cell's richer half and 58% in the other, where a random mix would give about 82% and 69%. The means over the cells may therefore depend on their size, and needn't be a uniform film's. "}, "run_times": ["melt and quenches on learned NEPs in LAMMPS, and an anneal on PET-MAD-S 1.6, 6 runs (120 to 122 atoms): 4,497 to 4,666 s each on 4 vCPUs (Intel Xeon).", "r²SCAN+rVV10 relaxation in VASP, 6 runs (120 to 122 atoms): 427 to 1,267 s each on 16 vCPUs (AMD EPYC, Intel Xeon).", "r²SCAN response to a field in VASP, 4 runs (120 to 122 atoms): 647 to 937 s each on 16 vCPUs (AMD EPYC).", "r²SCAN+rVV10 force constants in VASP, 2 runs (120 atoms): 466 to 569 s each on 16 vCPUs (AMD EPYC).", "r²SCAN+rVV10 elastic constants in VASP, 6 runs (120 to 122 atoms): 604 to 1,191 s each on 16 vCPUs (AMD EPYC, Intel Xeon).", "HSE06 levels in VASP, 4 runs (120 to 122 atoms): 41 to 96 s each on 16 vCPUs (AMD EPYC, Intel Xeon).", "r²SCAN optical spectrum in VASP, 4 runs (120 to 122 atoms): 112 to 148 s each on 16 vCPUs (AMD EPYC, Intel Xeon).", "a step, with no result: 4,518 s on 16 vCPUs (AMD EPYC).", "r²SCAN+rVV10 force constants in VASP, with no result: 525 s on 16 vCPUs (AMD EPYC)."]}